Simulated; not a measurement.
{"formula": "Ag2GeO3", "space_group": "P2_12_12_1", "property": "point defect", "of": {"defect": "Sb on Ge's site"}, "method": {"name": "HSE06 supercell at one k-point, with the atoms held where r²SCAN left them after a search in PBEsol, and corrected for its size", "program": "VASP 6.6.1, with our DFT code for the band gap and the permittivities, and pydefect 0.10.1 for the correction", "known_error": "Twenty donors' levels were 0.13 eV from measured ones on average, but the eight deeper than 0.1 eV were 0.3 off and the worst 1.2."}, "notes": ["Only the nearest neighbours are listed, so longer bonds may be left out.", "The remaining notes are on the crystal's structure and ground state.", "r²SCAN puts Cu's and Ag's filled d levels too high, so such a compound's gap is typically 0.8 to 1.5 eV too narrow, and can close."], "caution": "Some of these results are doubtful; see the notes after them.", "structure": {"cell": {"a": 4.655, "b": 6.985, "c": 10.569}, "sites": [["Ag", "4a", 0.0174, 0.1039, 0.2729], ["Ag", "4a", 0.0905, 0.1292, 0.6245], ["Ge", "4a", 0.019, 0.6319, 0.5646], ["O", "4a", 0.1516, 0.9154, 0.959], ["O", "4a", 0.1945, 0.6436, 0.7107], ["O", "4a", 0.2279, 0.3282, 0.9404]], "relaxed_in": "r²SCAN", "starting_structure": "a calculated one from the Materials Project"}, "values": {"host_band_gap_eV": 1.31, "stable_charges": [1, 0], "further_charges_may_be_stable": true, "transition_levels": [{"charges": "+1/0", "above_valence_band_eV": null, "below_conduction_band_eV": null}]}, "ground_state": {"method": "r²SCAN", "program": "our DFT code", "energy_above_hull_meV_per_atom": 15, "magnetic_order": "none"}, "notes_on_the_results": {"notes": ["Charges from +1 to −1 were calculated, in a supercell of 96 atoms whose images lie 11.6 Å apart. There, at one mean-value k-point, away from Γ, VASP relaxed ten defect structures with PBEsol, and then, with r²SCAN, the best at each charge that the defect held. A relaxation stops, often at its first step in the second functional, once it is predicted to gain under 4 meV more in the first or 8 meV in the second, and that gain is counted. One that runs out of steps may have up to 50 meV left. The size correction (after Kumagai and Oba) uses a static permittivity of 9.2 to 9.7 by axis, from our DFT code's perturbation theory with r²SCAN. That functional gives this crystal a direct gap of only 0.51 eV, so the permittivity is a rough one, from a coarse k-mesh that avoids the points of high symmetry.", "VASP then ran HSE06 on three of the defect's structures and on the perfect cell, with the atoms held. Those are the states that were stable in r²SCAN or might become so, and the hybrid hasn't tested any other charge. The valence-band top is the perfect cell's highest level, moved by r²SCAN's step from its k-point to the true top, and the gap of 1.3 eV is HSE06's by our DFT code.", "As the Fermi level rises through the gap, the defect's charge goes from +1 to 0. (+1/0) isn't settled: at a charge of 0, not every starting structure settled in the search for a distortion that traps its electron. It isn't known whether the defect can turn negative.", "Counting from the valence-band top, the study from r²SCAN's energies, in the same gap, has (+1/0) at 1.17 eV.", "At a charge of +1, it has 4 O at 1.87 to 1.93 Å, where Ge had 4 O at 1.73 to 1.79 Å.", "At a charge of −1 the extra electrons spread widely from each of the search's usual starting structures that settled in PBEsol, whose conduction band lies too low. So four distorted starting structures were relaxed again at a k-point where that band lies 0.51 eV higher. The lowest structure that kept those electrons localised was relaxed in r²SCAN at the usual k-point, and kept them there too.", "These further numbers aren't settled. By HSE06's own states, at +1, 0 and −1, (+1/0) lies 0.01 eV inside the conduction band."]}, "run_times": {"this_property": ["Our DFT code, r²SCAN single point (24 atoms, 36 k-points): 24 s on 4 vCPUs (AMD EPYC).", "Our DFT code, HSE06 single point with band energies (24 atoms, 64 k-points, bands at 1 k-point): 2.7 min on 32 vCPUs (AMD EPYC).", "Our DFT code, r²SCAN single point with band energies (24 atoms, 64 k-points, bands at 4 k-points): 1.7 min on 4 vCPUs (Intel Xeon).", "Our DFT code, r²SCAN DFPT permittivity and Born charges with their ground state (24 atoms, 30 k-points): 5.7 min on 16 vCPUs (AMD EPYC).", "Our DFT code, r²SCAN DFPT Γ-point phonons with their ground state (24 atoms, 30 k-points): 79 min on 16 vCPUs (AMD EPYC).", "pydefect, finite-size charge corrections, 12 runs: 1 to 3 s each on 4 vCPUs (AMD EPYC), summing to 24 s.", "Its runs, timed or not, include those on the perfect crystal, and the semilocal search for the defect's structures."]}}